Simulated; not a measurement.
{"formula": "HgGa2Se4", "space_group": "I-4", "property": "the gap and the moments in a hybrid functional", "method": {"name": "a hybrid functional, starting from the crystal as relaxed in r²SCAN+rVV10", "program": "dft", "settings": {"hybrid": "B3LYP"}, "run_in": "B3LYP", "as_run": ["The DFT code calculated the crystal as relaxed in r²SCAN+rVV10, with no atom moved, in B3LYP, which has 20% exact exchange at every range, with parameters fitted to molecules."], "in_general": "Bands and any moments are made self-consistent in the hybrid from the ground state's magnetic order, with atoms held and without spin–orbit coupling. The less a crystal screens, the more exact exchange it needs. In our tests against 125 nonmagnetic solids' measured gaps, HSE06 was mostly nearer where PBE0 gave under 5 eV, which averaged 0.5 too wide. PBE0 was nearer above. Beyond 6.5 eV both fell short. The DFT code gives the levels and the moments, and our own scripts find the band edges among them."}, "notes": ["The DFT code calculated the crystal as relaxed in r²SCAN+rVV10, with no atom moved, in B3LYP, which has 20% exact exchange at every range, with parameters fitted to molecules."], "structure": {"cell": {"a": 5.756, "c": 10.782}, "sites": [["Hg", "2a", 0, 0, 0], ["Ga", "2b", 0, 0, 0.5], ["Ga", "2c", 0, 0.5, 0.25], ["Se", "8g", 0.2227, 0.24, 0.64]], "relaxed_in": "r²SCAN+rVV10", "starting_structure": "a calculated one from the Materials Project"}, "values": {"band_gap_by_B3LYP_in_eV": 2.14}, "notes_on_the_results": {"notes": ["Band gap (B3LYP): 2.14 eV, direct, at Γ. r²SCAN+rVV10's own gap is 1.41 eV, and direct."]}, "run_times": {"this_calculation": ["B3LYP single point with band energies (7 atoms, 5×5×5 k-mesh, bands at 2 k-points): 66 s on 16 vCPUs (AMD EPYC)."]}}